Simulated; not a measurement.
{"property": "how strain changes a hop's barrier", "host": "rhombohedral LaAlO3", "formula": "LaAlO3", "defect": "an interstitial H", "symbol": "H_i", "method": "Plane-wave PAW DFT, in a supercell of 160 sites with one k-point away from Γ, Gaussian smearing of 0.01 eV and no symmetry, at 0 K and without vibrations, dispersion or spin–orbit coupling. The starts are the lowest form and the highest saddle of the lowest path for long-range travel that a search with elastic bands had found in r²SCAN, without strain and with an older build. r²SCAN relaxed the atoms to 0.005 eV/Å without strain, and to 0.01 at each strain of the series. The saddle, to twice those forces, came from a minimum-mode search that tested its curvature and order once but not its ends, and was mostly followed by relaxations across that mode and our own Newton steps along it. HSE06 and PBEsol each moved the atoms again, without strain. Each method has its own lattice and elastic constants, and its cutoff's middle is 570 eV in r²SCAN, 510 eV in HSE06 and 510 eV in PBEsol. Each relaxed cell was searched for lower electronic states. A strained one starts from the unstrained structure and magnetic order, so another form may come lower under strain. Dipoles come from the stress less the perfect supercell's, averaged over the defect's own symmetry. Charged formation energies have Kumagai and Oba's correction, with r²SCAN's static permittivity and its slope in the strain. Their dipoles take the band edge's own slope, in place of the program's estimated offset. A barrier is a plain difference of energies.", "known_error": "This kind missed its check against measurements. The main methods missed five measured migration volumes, all small, by 93% of their mean size on average. Only one was in a host with a gap, germanium, where r²SCAN has the right sign but over twice the size. No saddle's anisotropy was checked. A migration volume can depend on the supercell's size, mostly in oxides and Ge. In r²SCAN a larger supercell changed 13 of 77 migration volumes by over 10% and 0.5 Å³, with a median of 19% among those. Ten of them were among the 32 in oxides, and two among the five in Ge.", "definitions": "Strain and stress are positive in tension. The conventional cell's a lies along x and its b in the plane of x and y, and tensors are listed as xx, yy, zz, yz, xz and xy. The elastic dipole is minus the formation energy's slope in the strain, with the atoms' chemical potentials fixed. The relaxation volume is that energy's slope in the pressure, where 1 Å³ is 6.24 meV/GPa. It's the crystal's change of volume at a fixed number of sites. An atom's listed neighbours are only its nearest, and may leave out bonds that are over about a tenth longer. A charged defect's values depend on where its electrons go, and have the Fermi level tied to the valence band's top unless they name the conduction band. Where a strain splits either edge, dipoles and slopes take its mean. The barrier is the saddle's energy over the lowest form's, which needn't lie beside it, and leaves out the defect's formation. The migration dipole is the saddle's less the mean over the lowest form's orientations, and a positive migration volume means that pressure raises the barrier. Under biaxial strain the crystal is a film on the named plane with a free face, and under uniaxial stress a bar along the named direction with free sides, both by linear elasticity. Slopes are for the printed orientation under each equivalent plane or direction. The series takes at each sign the one that lowers the energy most, as if the defect could turn, and does so for the form and the saddle separately, so it gives the easiest copy of this hop, which needn't be enough for long-range travel. The barrier's slopes hold only while a strain splits the lowest form's orientations by less than kT.", "notes": ["This host's stress is far from linear in a strain of 1%, so its elastic constants, and the volumes and slopes that rest on them, are rough.", "Another saddle on the path lay within 0.15 eV of this one, and could become the highest under strain.", "Another form lay within 0.15 eV of the lowest, and could fall below it under strain.", "Another path's top lay within 0.15 eV of this saddle, and could come lower under strain.", "This charge needn't be the stable one at a given Fermi level.", "At a uniaxial strain of -1% in r²SCAN, the lowest form may have changed its form, as an atom moved 0.51 Å.", "The series has no value for the lowest form at a biaxial strain of -2% and a biaxial strain of -1%, since the whole supercell distorted, so the strained host may not be stable around it.", "The test that the saddle is of first order didn't settle.", "At a biaxial strain of -2% in r²SCAN, the saddle may have changed its form, as its energy is 163 meV higher than the stresses account for.", "At a biaxial strain of -1% in r²SCAN, the saddle may have changed its form, as its energy is 20 meV lower than the stresses account for.", "At a uniaxial strain of +1% in r²SCAN, the saddle may have changed its form, as an atom moved 0.19 Å and its energy is 15 meV higher than the stresses account for."], "host_crystal": {"space_group": "R-3c", "a_b_c_Å": {"r²SCAN": [5.369, 5.369, 13.111], "HSE06": [5.359, 5.359, 13.07], "PBEsol": [5.354, 5.354, 13.05]}, "volume_per_atom_Å3": {"r²SCAN": 10.91, "HSE06": 10.83, "PBEsol": 10.8}, "bulk_modulus_GPa": {"r²SCAN": 200, "HSE06": 200, "PBEsol": 195}, "elastic_constants_in_r²SCAN_GPa": {"C11": 335, "C12": 164, "C13": 95, "C14": 47, "C24": -47, "C33": 427, "C44": 114, "C56": 47, "C66": 86}, "band_gap_eV": {"r²SCAN": 4.39, "HSE06": 5.46, "PBEsol": 3.94}, "gap_under_pressure_meV_per_GPa": {"r²SCAN": -5.9, "HSE06": -9.1, "PBEsol": -7.3}}, "lowest_form": {"charge": 1, "net_spin_μB": 0, "structure_in_r²SCAN": {"point_group_within_0.1_Å": "1", "in_words": "One H lies between the sites, with 1 O at 0.98 Å.", "nearest_atoms_Å": ["H 0.00 0.00 0.00", "O -0.47 0.53 -0.68"]}, "Bader_charges_and_volumes_in_r²SCAN": "H +0.55 e and 1.2 Å³; the perfect host's Al +2.60 e and 3.0 Å³; the perfect host's La +2.14 e and 16.6 Å³; the perfect host's O -1.58 e and 11.6 Å³", "elastic_dipole_eV": {"r²SCAN": [3.1, 7.7, 4.5, 4.8, -0.2, 0.4], "HSE06": [3.1, 7.7, 4.6, 4.6, -0.2, 0.3], "PBEsol": [2.7, 7.6, 4.4, 5.1, -0.3, 1.0]}, "relaxation_volume_Å3": {"r²SCAN": 4.1, "HSE06": 4.1, "PBEsol": 4.1}, "relaxation_volume_with_the_Fermi_level_at_the_conduction_band_Å3": {"r²SCAN": 3.2, "HSE06": 2.7, "PBEsol": 2.9}}, "saddle": {"charge": 1, "net_spin_μB": 0, "structure_in_r²SCAN": {"point_group_within_0.1_Å": "1", "in_words": "One H lies between the sites, with 1 O at 0.95 Å.", "nearest_atoms_Å": ["H 0.00 0.00 0.00", "O -0.61 -0.71 -0.13"]}, "Bader_charges_and_volumes_in_r²SCAN": "H +0.53 e and 1.4 Å³", "elastic_dipole_eV": {"r²SCAN": [2.8, 9.6, 5.7, -0.6, -0.1, 4.0], "HSE06": [2.6, 9.4, 5.8, -0.6, 0.0, 4.1], "PBEsol": [1.9, 9.3, 6.1, -0.4, -0.3, 4.5]}, "relaxation_volume_Å3": {"r²SCAN": 4.8, "HSE06": 4.8, "PBEsol": 4.7}, "relaxation_volume_with_the_Fermi_level_at_the_conduction_band_Å3": {"r²SCAN": 3.9, "HSE06": 3.3, "PBEsol": 3.5}}, "hop": {"largest_moves_between_its_ends": "H by (-0.9, 0.5, 0.6) Å", "barrier_eV": {"r²SCAN": 0.22, "HSE06": 0.21, "PBEsol": 0.23}, "migration_dipole_eV": {"r²SCAN": [-2.6, 4.2, 1.1, -0.6, -0.1, 4.0], "HSE06": [-2.8, 4.0, 1.2, -0.6, 0.0, 4.1], "PBEsol": [-3.3, 4.2, 1.6, -0.4, -0.3, 4.5]}, "migration_volume_Å3": {"r²SCAN": 0.7, "HSE06": 0.6, "PBEsol": 0.7}, "slopes_of_the_barrier": {"meV_per_%_of_biaxial_strain": {"(0 0 1)": {"r²SCAN": -11, "HSE06": -7, "PBEsol": -1}}, "meV_per_%_of_strain_under_uniaxial_stress": {"[1 0 0]": {"r²SCAN": 46, "HSE06": 47, "PBEsol": 61}, "[1 1 0]": {"r²SCAN": -80, "HSE06": -82, "PBEsol": -102}, "[0 1 0]": {"r²SCAN": 27, "HSE06": 30, "PBEsol": 40}}}, "classical_rates_with_an_assumed_prefactor_of_1e13_per_s": {"at_400_°C": {"log10_of_hops_per_s": {"r²SCAN": 11.4, "HSE06": 11.4, "PBEsol": 11.2}, "factor_at_1_GPa_of_pressure": {"r²SCAN": 0.93, "HSE06": 0.93, "PBEsol": 0.93}, "range_of_the_methods_in_decades": 0.1}}}, "agreement_of_the_methods": "Each of the defect's volumes and slopes has 3 methods. Of the 9 that aren't close to zero, they agree on every sign, and their range is a median 16% of the largest size.", "series_in_r²SCAN": {"hydrostatic_pressure": {"volume_change_%": [-1.5, 0.0, 1.5], "pressure_GPa": [3.11, 0.0, -2.89], "lowest_form": {"mean_distance_from_H_to_its_1_nearest_O_Å": [0.981, 0.98, 0.98]}, "saddle": {"mean_distance_from_H_to_its_1_nearest_O_Å": [0.95, 0.951, 0.953]}, "barrier_eV": [0.233, 0.219, 0.206]}, "biaxial_strain_on_(0 0 1)": {"strain_%": [-2.0, -1.0, 0.0, 1.0, 2.0], "stress_GPa": [-9.87, -4.75, 0.0, 4.41, 8.51], "volume_change_per_unit_strain": 1.56, "lowest_form": {"mean_distance_from_H_to_its_1_nearest_O_Å": [null, null, 0.98, 0.985, 0.989]}, "saddle": {"mean_distance_from_H_to_its_1_nearest_O_Å": [0.947, 0.949, 0.951, 0.953, 0.956]}, "barrier_eV": [null, null, 0.219, 0.207, 0.201]}, "uniaxial_stress_along_[1 0 0]_unless_another_is_named": {"strain_%": [-1.0, 0.0, 1.0], "stress_GPa": [-2.92, 0.0, 3.09], "volume_change_per_unit_strain": 0.35, "lowest_form": {"direction": ["[1 0 0]", null, "[1 1 0]"], "mean_distance_from_H_to_its_1_nearest_O_Å": [0.983, 0.98, 0.98]}, "saddle": {"direction": ["[1 0 0]", null, "[1 1 0]"], "mean_distance_from_H_to_its_1_nearest_O_Å": [0.952, 0.951, 0.95]}, "barrier_eV": [0.276, 0.219, 0.199]}}, "run_times": ["r²SCAN relaxation and search for lower states of the perfect supercell, in the DFT code (160 atoms): 339 s on 8 vCPUs (AMD EPYC).", "r²SCAN relaxation and search for lower states, in the DFT code (161 atoms): 334 s on 8 vCPUs (AMD EPYC).", "r²SCAN relaxations and searches for lower states under strain of the perfect supercell, in the DFT code, 4 runs (160 atoms): 477 to 950 s each on 8 vCPUs (AMD EPYC).", "r²SCAN relaxations and searches for lower states under strain, in the DFT code (161 atoms): 1,935 s on 8 vCPUs (AMD EPYC).", "r²SCAN saddle search and search for lower states, in the DFT code (161 atoms): 1,294 s on 8 vCPUs (AMD EPYC).", "r²SCAN saddle searches and searches for lower states under strain, in the DFT code (161 atoms): 2,181 s on 8 vCPUs (AMD EPYC).", "HSE06 relaxation and search for lower states of the perfect supercell, in the DFT code (160 atoms): 37 s on one H200.", "HSE06 relaxation and search for lower states, in the DFT code (161 atoms): 40 s on one H200.", "HSE06 saddle search and search for lower states, in the DFT code (161 atoms): 32 s on one H200.", "PBEsol relaxation and search for lower states of the perfect supercell, in the DFT code (160 atoms): 165 s on 8 vCPUs (AMD EPYC).", "PBEsol relaxation and search for lower states, in the DFT code (161 atoms): 178 s on 8 vCPUs (AMD EPYC).", "PBEsol saddle search and search for lower states, in the DFT code (161 atoms): 195 s on 8 vCPUs (AMD EPYC)."]}